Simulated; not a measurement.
{"material": "amorphous In₈₅Si₁₅ oxide", "nominal_atomic_percent": {"In": 33.01, "O": 61.17, "Si": 5.83}, "how_its_cells_were_made": "The learned potential PET-MAD-S 1.6 cooled 6 melts of about 103 atoms (starting temperature 3100 to 3600 K) at 68 to 79 K/ps, with its pressure corrected to DFT's, to 45% of their starting temperature, and then to 300 K in a few ps. VASP, in r²SCAN+rVV10 without spin, then relaxed each glass's atoms and volume at 0 K. Springs kept the hot anions from pairing. So fast a quench leaves more disorder than a real glass has, and the composition may really crystallise or unmix.", "cell": "Number 4 of 6. One cell's values scatter about the glass's.", "atoms_in_the_cell": {"In": 34, "O": 63, "Si": 6}, "structure": {"method": "A learned potential's quench, last relaxed in r²SCAN+rVV10 by our DFT code.", "cubic_cell_side_angstrom": 11.018, "positions_angstrom": {"In": [[5.57, 4.89, 10.5], [1.39, 2.24, 7.25], [0.61, 3.63, 10.11], [9.46, 0.89, 7.96], [6.44, 10.35, 8.21], [5.74, 8.42, 4.9], [0.79, 0.39, 1.18], [9.05, 8.23, 6.73], [10.44, 8.15, 0.99], [8.49, 1.28, 2.27], [3.89, 10.86, 6.21], [3.24, 3.08, 1.68], [6.27, 3.8, 3.05], [4.7, 8.86, 10.76], [4.81, 6.54, 2.29], [3.19, 6.25, 5.32], [3.85, 3.2, 4.96], [4.54, 7.58, 7.99], [6.29, 1.42, 10.72], [3.7, 4.35, 8.04], [6.61, 5.48, 6.41], [10.31, 9.88, 3.66], [0.19, 3.95, 2.39], [7.6, 9.24, 2.04], [1.61, 6.96, 9.12], [9.72, 5.06, 7.82], [7.56, 7.17, 10.04], [3.33, 1.11, 9.73], [8.94, 3.21, 4.92], [6.64, 2.58, 7.69], [4.88, 0.38, 2.46], [2.72, 9.0, 2.79], [7.19, 0.41, 5.26], [8.31, 6.45, 3.61]], "O": [[2.79, 6.34, 7.47], [7.44, 4.74, 4.61], [7.59, 7.4, 5.48], [5.08, 9.27, 6.82], [7.83, 5.02, 2.01], [9.37, 8.13, 2.87], [6.79, 0.14, 1.41], [10.19, 10.61, 9.37], [4.48, 5.03, 3.96], [1.37, 5.94, 4.62], [7.6, 2.75, 0.83], [1.85, 2.76, 3.41], [5.37, 10.49, 4.36], [5.68, 6.95, 0.31], [3.25, 8.29, 9.45], [0.39, 6.36, 1.08], [9.8, 2.66, 3.11], [8.4, 1.8, 6.36], [5.75, 0.88, 6.78], [2.46, 5.54, 10.53], [5.42, 2.98, 9.47], [10.12, 5.32, 3.75], [9.97, 4.02, 0.55], [8.47, 8.42, 0.35], [0.26, 0.51, 6.72], [2.16, 9.76, 5.54], [6.53, 7.65, 3.0], [10.68, 4.02, 5.92], [8.27, 10.49, 3.72], [2.95, 7.24, 1.48], [9.85, 10.9, 1.55], [0.22, 5.41, 9.08], [6.2, 8.48, 9.18], [4.46, 9.5, 1.67], [2.87, 0.77, 7.78], [0.81, 9.34, 2.14], [5.23, 3.73, 6.53], [10.65, 2.67, 8.47], [7.55, 1.1, 9.02], [8.13, 10.13, 6.95], [2.83, 1.31, 5.16], [3.86, 7.8, 3.98], [2.62, 0.29, 2.68], [0.44, 8.43, 10.19], [5.07, 6.76, 6.1], [7.74, 5.01, 10.41], [1.64, 10.81, 10.31], [8.67, 6.94, 8.32], [2.09, 4.78, 1.98], [7.27, 2.09, 3.84], [7.9, 4.26, 7.42], [1.24, 2.42, 0.77], [5.29, 5.66, 8.61], [10.61, 9.23, 5.67], [5.08, 10.85, 9.81], [1.03, 9.32, 7.92], [0.39, 0.59, 3.95], [2.45, 3.04, 9.15], [4.95, 4.47, 1.4], [4.66, 2.36, 3.19], [2.48, 3.8, 6.39], [4.22, 1.57, 0.61], [10.24, 6.48, 6.22]], "Si": [[0.58, 9.87, 9.42], [1.97, 6.06, 0.97], [1.85, 1.19, 3.86], [8.37, 4.22, 0.68], [0.83, 10.01, 6.43], [10.96, 5.49, 5.16]]}}, "density": {"method": "The volume that VASP's r²SCAN+rVV10 gave after the learned potential's quench.", "known_error": "It was 4% from the measured density (root mean square) in 45 oxide glasses and dense films.", "g_per_cm3": 6.31}, "thermal_conductivity": {"method": "Calculated by the harmonic theory of Allen and Feldman, in r²SCAN+rVV10 without spin, by our plane-wave PAW DFT code. That relaxed the cell's atoms again at its volume, to 0.003 eV/Å, and found its force constants by perturbation theory, at 500 eV and Γ. They were interpolated to 4×4×4 wavevectors, with the long-ranged forces of the Born charges. A mode's diffusivity sums its couplings to the others by the heat flux, and we gave that sum's delta function a Gaussian's standard deviation of 1 meV, which is four spacings of the lower half of the modes. The modes have Bose–Einstein statistics, and the structure is frozen at every temperature. Anharmonicity, the long free paths of sound waves, any electrons' heat and a film's interfaces are left out.", "known_error": "It usually reads low, and it failed its check on films. For about 55 bulk oxide glasses at room temperature, it gave a median 0.8 of the measured value, and 0.65 to 1.1 for eight in ten. About a quarter of those were measured as diffusivities, which we multiplied by our own heat capacities. For 19 oxide and nitride films the median was 0.8 too, but that range was 0.5 to 1.6, and it predicted the changes between one laboratory's films no better than assuming none. In–Zn and In–Ga–Zn oxides read 0.45 to 0.75, and no oxide of Hf or Zr could be checked. Other temperatures are nearly unchecked, and the cold values can be much lower still, as Si₃N₄'s was at 100 K.", "at_300_k_w_per_m_k": 0.752, "along_x_y_and_z_at_300_k_w_per_m_k": [0.73, 0.763, 0.763], "by_temperature_w_per_m_k": {"100 K": 0.429, "150 K": 0.563, "200 K": 0.652, "250 K": 0.711, "300 K": 0.752, "400 K": 0.801, "500 K": 0.827, "600 K": 0.843}}, "dielectric_response": {"method": "Perturbation theory in r²SCAN+rVV10 by our DFT code, on a shifted 2×2×2 mesh, with the ions' part from the harmonic modes at Γ. One soft mode can dominate that part in a cell.", "known_error": "These weren't themselves checked against measurements. In 356 oxide cells both constants were a median 2% above those of a method in VASP, whose static constant erred by about 25% against measured oxides. That one was 1.6 to 1.8 times too high for five of nine films with much La or Zr, and only 0.4 to 0.6 of the four highest measured constants, those of Nb₂O₅, SrTa₂O₆, LaLuO₃ and a bismuth borate.", "electronic_dielectric_constant": 4.06, "static_dielectric_constant": 14.1, "mean_born_charges_e": {"In": 3.26, "O": -2.07, "Si": 3.25}}, "run_times": ["r²SCAN+rVV10 relaxation, perturbation theory with a field and Allen–Feldman sums in our DFT code (103 atoms): 839 s on 16 vCPUs (AMD EPYC)."]}